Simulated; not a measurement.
{"formula": "NaBaP3O9", "space_group": "P2_12_12_1", "property": "the gap in a hybrid made for molecules, with unscreened exchange at long range", "method": {"name": "a long-range corrected hybrid, starting from the crystal as relaxed in r²SCAN", "program": "dft", "settings": {"hybrid": "LC-wPBE"}, "run_in": "LC-ωPBE", "as_run": ["The DFT code calculated the crystal as relaxed in r²SCAN, with no atom moved, in LC-ωPBE, which has no exact exchange at short range and 100% at long range, on PBE."], "in_general": "CAM-B3LYP (Yanai et al., 2004) and LC-ωPBE (Vydrov and Scuseria, 2006) lack a crystal's screening. Spin–orbit coupling and zero-point motion are left out. Allowing for those, in our tests CAM-B3LYP's gaps were 1 to 3 eV too wide in semiconductors and main-group oxides, and LC-ωPBE's 4 to 5, reaching 5 and 7 with partly filled d shells. CAM-B3LYP was within about 1 eV in alkali halides and alkaline-earth fluorides. The DFT code gives the levels and the moments. Our own scripts find the band edges, taking levels between the k-mesh's points from a like hybrid of shorter range."}, "notes": ["The DFT code calculated the crystal as relaxed in r²SCAN, with no atom moved, in LC-ωPBE, which has no exact exchange at short range and 100% at long range, on PBE."], "values": {"band_gap_by_LC-ωPBE_in_eV": 13.24}, "structure": {"cell": {"a": 5.773, "b": 11.09, "c": 12.32}, "sites": [["Na", "4a", 0.102, 0.0245, 0.3647], ["Ba", "4a", 0.0965, 0.3925, 0.4176], ["P", "4a", 0.09, 0.2996, 0.6854], ["P", "4a", 0.1022, 0.6512, 0.6438], ["P", "4a", 0.115, 0.9121, 0.6292], ["O", "4a", 0.0106, 0.0611, 0.9275], ["O", "4a", 0.0218, 0.999, 0.5481], ["O", "4a", 0.0846, 0.1805, 0.7593], ["O", "4a", 0.0816, 0.4028, 0.7766], ["O", "4a", 0.1062, 0.7785, 0.58], ["O", "4a", 0.1224, 0.8038, 0.8846], ["O", "4a", 0.1576, 0.062, 0.1807], ["O", "4a", 0.169, 0.3741, 0.1943], ["O", "4a", 0.1845, 0.6931, 0.1271]], "relaxed_in": "r²SCAN", "starting_structure": "a measured one from the Crystallography Open Database"}, "notes_on_the_results": {"notes": ["Band gap (LC-ωPBE): 13.24 eV, direct, at Γ. r²SCAN's own gap is 6.32 eV, and direct."]}, "run_times": {"this_calculation": ["LC-ωPBE single point (56 atoms, 8 k-points): 8.7 min on 32 vCPUs (Intel Xeon).", "The DFT code, double-range-separated hybrid single point with band energies (56 atoms, 8 k-points, bands at 5 k-points): 7.4 min on 32 vCPUs (Intel Xeon).", "Together these used 8.6 vCPU-hours."]}}